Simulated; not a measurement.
{"material": "amorphous SiO₂/largely crystalline HfO₂ with an oxide layer of Po, at 3.6×10¹⁴ cations/cm²", "family": "thinner and thicker dipole layers between amorphous silica and largely crystalline hafnia", "design": {"dopant": "Po", "codopant": null, "share": 50, "cations": 4}, "added_cations_1e14_per_cm2": {"Po": 3.63}, "method": "Learned potentials made this structure. NEP89 quenched the two films, and PET-MAD relaxed them, and then, with every mass set to 25 u, melted the middle of the stack at 5000 K, held it at 3200 K for 4.5 ps, cooled it to 1400 K in 9 ps and then to 100 K, and relaxed it. r²SCAN at 500 eV (PAW, Γ point, dipole correction) then relaxed it for up to 12 steps, towards 0.12 eV/Å. Atoms tagged 0 stayed where the potentials put them, and those tagged 2 moved as one body. The undoped stacks' and crystalline oxides' values were calculated beforehand in the DFT code, with the same PAW files. A threshold shift is the vacuum step of a blank, which is the same stack with a layer of HfO₂, less this stack's. The blank's layer has as many cations as this one. What HSE06 adds to the blank is taken from a blank with eight. No cell was tested for whether bonds still join the silica to the hafnia.", "check_against_measurements": "At this dose the method failed its check. With La, Al and Y, mean shifts from the blank were 0.165 V off, where predicting no shift gives 0.166, though the three came out in the measured order. From the stack with no layer, which wasn't the check's zero, they were 0.05 V off. The measured values were interpolated or scaled from other doses, and the other elements and quantities are unchecked at this one. No measured shift was compared for Po.", "limits": "There is no silicon channel, gate metal or fixed charge, and the layer was put at the interface by hand. The potentials have no explicit long-range electrostatics. PET-MAD's energies favour large dipoles more than r²SCAN's do, so it probably exaggerates differences between layers. The slab's free faces can set its gap. The melt's height is fixed by an assumed volume for each oxide, which the added thickness mostly repeats.", "note": "This is one small glass. Its step scatters from glass to glass by 0.6 to 1.2 V, depending on the layer, so only the mean of many is a prediction. A state's shares are as the DFT code divides it among the atoms, and another division would give other shares.", "zero_of_the_shifts": "The blank only adds HfO₂ to HfO₂, which should shift nothing, yet its vacuum step lies 0.21 ± 0.05 V from that of the stack with no layer, for an unknown cause. So the zero of these shifts is unsure by about that much, and those from the blank were mostly more negative than the measured ones.", "threshold_shift_of_all_cells_V": {"mean": -0.795, "standard_error": 0.072, "cells": 125, "mean_from_the_stack_with_no_layer": -0.567}, "r2SCAN": {"vacuum_step_hafnia_less_silica_eV": -1.213, "slab_gap_eV": 3.279, "highest_filled_state_shares": {"O": 0.95, "Si": 0.0, "Hf": 0.05, "Po": 0.0}, "lowest_empty_state_shares": {"O": 0.47, "Si": 0.03, "Hf": 0.03, "Po": 0.48}, "threshold_shift_V": -0.25, "largest_force_left_eV_per_angstrom": 0.505, "dopants": {"Po": {"effective_coordination_number": 4.17, "oxygen_bond_angstrom": 2.129, "share_of_its_oxygens_on_Si": 0.53, "share_of_its_oxygens_on_Hf": 0.67}}, "Si_O_Si_bridges": 42, "oxygens_on_one_Si": 13, "O_O_bonds": 0}, "structure_from_the_learned_potentials": {"cell_angstrom": [10.5, 10.5, 28.0], "elements": "O Si O Si O O Si Si O Si O Si O O O O Si O O O O Si Si O O O Si O O O O O Si O O O O Si O O O O Si O O Si Si Si O O O Si O O Si O O O O O O Si Si O O O O O Si Si Si Si O O O O O Hf O Hf O Hf O O O O Hf O O O Hf O O O Hf Hf O O O O O Hf O O O Hf O O O O O Hf Hf Hf Hf Hf Hf O O Hf O O O O Hf Hf O Hf O O Hf O Hf O O O O Hf Hf Hf O O O O Po O O O Po O Po O O O O Po", "tags": "110001111000001110101000011001101010100010010100000011001001111111111100121211121111221212211211111221221222122112122122212212122222111122121211111111111111", "positions_angstrom": [[10.17, 1.531, 12.45], [6.681, 1.079, 10.433], [5.775, 4.204, 5.491], [0.482, 7.724, 6.134], [7.397, 4.171, 7.501], [2.806, 3.732, 9.9], [3.703, 0.848, 11.555], [4.56, 9.752, 14.04], [10.078, 8.509, 18.23], [7.151, 4.893, 6.054], [1.87, 5.605, 8.37], [2.647, 4.184, 8.38], [4.549, 8.046, 6.392], [10.038, 4.964, 7.366], [6.906, 2.448, 9.587], [5.225, 5.732, 14.051], [5.781, 7.05, 9.884], [0.224, 9.252, 5.59], [7.272, 7.839, 9.874], [6.677, 8.81, 7.505], [2.762, 2.17, 11.871], [1.114, 0.074, 6.043], [10.056, 5.0, 5.735], [2.691, 8.866, 8.295], [0.391, 0.531, 7.411], [0.028, 6.89, 12.085], [2.375, 3.727, 11.446], [0.072, 7.45, 7.71], [1.223, 1.496, 5.261], [10.141, 5.825, 9.809], [8.083, 4.998, 14.241], [8.544, 4.627, 5.23], [3.103, 8.883, 9.872], [0.797, 4.043, 5.254], [8.67, 5.053, 11.737], [3.434, 2.932, 5.546], [6.676, 10.322, 9.457], [5.918, 7.465, 7.023], [4.088, 4.281, 7.645], [10.306, 6.548, 5.252], [3.291, 4.733, 12.335], [8.363, 1.619, 7.596], [0.286, 5.98, 8.39], [0.842, 4.305, 11.631], [2.669, 10.062, 6.096], [4.45, 4.434, 13.443], [9.507, 0.617, 8.218], [7.537, 9.067, 8.851], [5.611, 6.534, 8.316], [2.092, 7.518, 6.082], [8.942, 9.605, 8.323], [4.738, 3.371, 6.448], [7.922, 0.767, 11.464], [9.874, 1.048, 9.768], [7.131, 2.637, 7.986], [1.788, 3.089, 7.508], [8.544, 0.68, 14.355], [5.706, 2.26, 7.219], [6.842, 6.506, 6.086], [3.594, 3.786, 14.689], [4.509, 8.08, 10.123], [9.982, 1.424, 14.095], [0.748, 8.359, 11.917], [5.924, 5.958, 11.065], [1.869, 8.26, 10.735], [3.621, 10.412, 12.864], [4.577, 8.161, 13.652], [3.22, 10.463, 10.294], [9.569, 0.569, 11.3], [10.188, 5.467, 11.373], [1.808, 2.898, 5.87], [3.081, 8.616, 6.73], [2.053, 3.498, 16.664], [2.078, 9.151, 22.766], [4.706, 1.282, 14.62], [5.579, 9.149, 22.762], [0.285, 1.631, 17.621], [0.295, 6.746, 18.436], [9.206, 5.434, 19.128], [3.83, 2.752, 22.328], [8.412, 3.01, 17.914], [4.13, 2.098, 18.843], [7.308, 0.055, 16.96], [9.408, 8.669, 15.128], [3.832, 4.221, 20.937], [7.331, 4.22, 20.946], [3.716, 6.501, 18.552], [2.088, 6.708, 22.71], [1.909, 5.493, 19.003], [0.328, 4.224, 20.949], [7.328, 2.747, 22.332], [5.632, 3.558, 12.837], [2.371, 2.939, 19.138], [9.078, 6.707, 22.717], [3.409, 9.56, 17.705], [8.509, 3.945, 15.853], [5.928, 2.946, 18.61], [2.364, 8.005, 18.607], [0.651, 0.464, 14.647], [2.082, 3.9, 22.758], [7.333, 1.495, 20.746], [7.67, 9.509, 15.38], [3.837, 6.749, 20.752], [0.321, 1.498, 20.751], [3.448, 5.961, 16.468], [5.582, 5.338, 21.234], [0.326, 9.47, 20.952], [7.332, 6.748, 20.755], [3.926, 9.412, 15.571], [3.827, 9.469, 20.945], [9.077, 3.898, 22.766], [4.857, 7.334, 15.442], [0.777, 8.973, 15.182], [3.83, 8.0, 22.338], [0.679, 3.351, 18.349], [0.328, 8.003, 22.345], [9.079, 5.339, 21.242], [2.279, 0.117, 19.165], [5.58, 1.455, 22.698], [7.329, 8.0, 22.342], [3.828, 1.494, 20.746], [8.986, 0.321, 19.174], [7.331, 9.467, 20.948], [5.58, 6.705, 22.711], [0.373, 10.343, 18.482], [0.327, 2.751, 22.336], [7.432, 5.316, 16.849], [5.58, 0.083, 21.229], [0.331, 6.75, 20.76], [9.077, 9.15, 22.77], [2.077, 0.086, 21.235], [5.576, 3.897, 22.758], [7.279, 4.656, 18.597], [4.704, 7.959, 17.536], [9.97, 2.884, 14.791], [3.686, 1.216, 17.089], [2.077, 1.459, 22.702], [9.077, 0.087, 21.236], [7.328, 1.274, 18.477], [2.082, 5.34, 21.236], [0.018, 4.907, 16.956], [9.075, 1.456, 22.709], [6.973, 2.731, 15.523], [5.463, 5.508, 19.114], [1.652, 5.289, 15.598], [5.382, 0.371, 19.046], [1.031, 7.147, 16.324], [5.293, 1.214, 11.292], [7.234, 6.141, 12.836], [1.593, 9.828, 16.835], [6.564, 1.837, 13.777], [10.137, 9.535, 11.532], [6.72, 7.767, 15.456], [6.21, 10.066, 13.976], [1.412, 8.556, 13.365], [2.843, 1.916, 15.347]]}, "structure_after_r2SCAN": {"cell_angstrom": [10.5, 10.5, 28.0], "elements": "O Si O Si O O Si Si O Si O Si O O O O Si O O O O Si Si O O O Si O O O O O Si O O O O Si O O O O Si O O Si Si Si O O O Si O O Si O O O O O O Si Si O O O O O Si Si Si Si O O O O O Hf O Hf O Hf O O O O Hf O O O Hf O O O Hf Hf O O O O O Hf O O O Hf O O O O O Hf Hf Hf Hf Hf Hf O O Hf O O O O Hf Hf O Hf O O Hf O Hf O O O O Hf Hf Hf O O O O Po O O O Po O Po O O O O Po", "tags": "110001111000001110101000011001101010100010010100000011001001111111111100121211121111221212211211111221221222122112122122212212122222111122121211111111111111", "positions_angstrom": [[10.277, 1.637, 12.377], [6.733, 1.114, 10.479], [5.775, 4.204, 5.491], [0.482, 7.724, 6.134], [7.397, 4.171, 7.501], [2.847, 3.727, 9.887], [3.771, 0.892, 11.563], [4.751, 10.082, 14.089], [10.391, 8.832, 18.241], [7.151, 4.893, 6.054], [1.87, 5.605, 8.37], [2.647, 4.184, 8.38], [4.549, 8.046, 6.392], [10.038, 4.964, 7.366], [6.942, 2.464, 9.594], [5.052, 5.967, 14.105], [5.784, 7.054, 9.872], [0.224, 9.252, 5.59], [7.273, 7.841, 9.87], [6.677, 8.81, 7.505], [2.825, 2.213, 11.874], [1.114, 0.074, 6.043], [10.056, 5.0, 5.735], [2.691, 8.866, 8.295], [0.391, 0.531, 7.411], [0.018, 6.916, 12.078], [2.442, 3.753, 11.432], [0.072, 7.45, 7.71], [1.223, 1.496, 5.261], [10.15, 5.846, 9.812], [8.071, 4.56, 14.208], [8.544, 4.627, 5.23], [3.124, 8.912, 9.87], [0.797, 4.043, 5.254], [8.787, 4.904, 11.722], [3.434, 2.932, 5.546], [6.733, 10.338, 9.515], [5.918, 7.465, 7.023], [4.088, 4.281, 7.645], [10.306, 6.548, 5.252], [3.354, 4.783, 12.287], [8.363, 1.619, 7.596], [0.286, 5.98, 8.39], [0.922, 4.342, 11.619], [2.669, 10.062, 6.096], [4.483, 4.61, 13.436], [9.507, 0.617, 8.218], [7.537, 9.067, 8.851], [5.611, 6.534, 8.316], [2.092, 7.518, 6.082], [8.942, 9.605, 8.323], [4.738, 3.371, 6.448], [7.972, 0.841, 11.532], [9.877, 1.04, 9.768], [7.131, 2.637, 7.986], [1.788, 3.089, 7.508], [8.774, 0.887, 14.379], [5.706, 2.26, 7.219], [6.842, 6.506, 6.086], [3.714, 3.805, 14.622], [4.512, 8.082, 10.122], [10.236, 1.574, 14.025], [0.78, 8.377, 11.941], [5.932, 5.926, 10.998], [1.872, 8.313, 10.732], [3.702, 10.484, 12.881], [4.967, 8.498, 13.668], [3.298, 10.49, 10.3], [9.613, 0.61, 11.316], [10.254, 5.472, 11.364], [1.808, 2.898, 5.87], [3.081, 8.616, 6.73], [2.387, 3.755, 16.729], [2.411, 9.516, 22.756], [4.759, 1.425, 14.531], [5.911, 9.514, 22.752], [0.644, 1.964, 17.602], [0.599, 7.078, 18.462], [9.522, 5.776, 19.116], [4.162, 3.116, 22.318], [8.766, 3.275, 18.004], [4.462, 2.422, 18.833], [7.665, 0.124, 17.068], [9.728, 8.9, 15.218], [4.164, 4.586, 20.927], [7.664, 4.585, 20.936], [4.037, 6.818, 18.557], [2.42, 7.073, 22.701], [2.213, 5.798, 18.99], [0.661, 4.589, 20.94], [7.661, 3.112, 22.323], [5.873, 3.959, 12.851], [2.708, 3.255, 19.175], [9.411, 7.072, 22.708], [3.692, 9.849, 17.71], [8.856, 3.973, 15.952], [6.254, 3.276, 18.612], [2.657, 8.318, 18.609], [0.935, 0.607, 14.507], [2.415, 4.265, 22.748], [7.665, 1.86, 20.737], [7.956, 9.633, 15.46], [4.17, 7.114, 20.742], [0.654, 1.863, 20.742], [3.729, 6.206, 16.526], [5.914, 5.703, 21.224], [0.659, 9.834, 20.942], [7.664, 7.112, 20.746], [4.051, 9.614, 15.565], [4.16, 9.834, 20.936], [9.409, 4.263, 22.756], [5.086, 7.596, 15.41], [1.092, 9.158, 15.199], [4.163, 8.365, 22.329], [0.999, 3.662, 18.442], [0.661, 8.368, 22.336], [9.411, 5.704, 21.232], [2.594, 0.445, 19.15], [5.913, 1.82, 22.688], [7.662, 8.364, 22.332], [4.16, 1.859, 20.736], [9.315, 0.674, 19.164], [7.664, 9.832, 20.938], [5.913, 7.07, 22.702], [0.681, 10.669, 18.485], [0.66, 3.116, 22.326], [7.841, 5.462, 16.78], [5.912, 0.448, 21.219], [0.664, 7.115, 20.75], [9.409, 9.516, 22.76], [2.41, 0.452, 21.225], [5.909, 4.262, 22.749], [7.598, 4.965, 18.59], [4.993, 8.267, 17.53], [10.349, 3.01, 14.765], [4.034, 1.489, 17.085], [2.41, 1.824, 22.693], [9.41, 0.452, 21.226], [7.63, 1.535, 18.453], [2.414, 5.705, 21.226], [0.29, 5.078, 16.929], [9.408, 1.821, 22.699], [7.271, 2.615, 15.891], [5.807, 5.855, 19.079], [1.953, 5.503, 15.667], [5.708, 0.707, 19.042], [1.322, 7.372, 16.365], [5.359, 1.299, 11.34], [7.197, 5.727, 12.764], [1.871, 10.175, 16.809], [6.825, 1.998, 14.026], [10.171, 9.584, 11.621], [6.976, 7.93, 15.495], [6.459, 10.386, 14.151], [1.501, 8.523, 13.373], [2.912, 2.074, 15.489]]}, "run_times": ["melt and quench of 2 cells with the learned potential PET-MAD, 64 runs (156 atoms): 1,996 to 5,693 s each on 4 vCPUs (AMD EPYC, Intel Xeon).", "r²SCAN relaxation, 128 runs (156 atoms): 351 to 2,498 s each on 16 vCPUs (AMD EPYC, Intel Xeon).", "HSE06 single point, 4 runs (156 atoms): 860 to 1,402 s each on 16 vCPUs (AMD EPYC, Intel Xeon)."]}